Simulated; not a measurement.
{"formula": "BaLa2S4", "space_group": "Cmcm", "property": "band gap under pressure", "method": {"name": "r²SCAN+rVV10, from cells of slightly less and more volume with the shape and atoms relaxed, at 0 K", "program": "dft", "known_error": "In our tests of r²SCAN on nine mostly stiff crystals without moments, the gap's dE/d ln V was on average 1.0 eV from the measured one and its dE/dP 7 meV per GPa, though a soft crystal's error per GPa can be many times that."}, "notes": ["The remaining notes are on the crystal's structure and ground state.", "The gap in r²SCAN+rVV10 is typically 20 to 30% too narrow, by our tests."], "caution": "The crystal's structure or ground state is in some doubt; see the notes after the results.", "values": {"gap_slope_with_pressure_meV_per_GPa": -42.9, "gap_slope_with_log_volume_eV": 2.5, "least_direct_gap_slope_with_log_volume_eV": 2.58, "hydrostatic_bulk_modulus_GPa": 58.2}, "structure": {"cell": {"a": 4.213, "b": 13.908, "c": 13.899}, "sites": [["Ba", "4c", 0, 0.1131, 0.25], ["La", "8f", 0, 0.3665, 0.0695], ["S", "4a", 0, 0, 0], ["S", "4c", 0, 0.4533, 0.25], ["S", "8f", 0, 0.2677, 0.6143]], "relaxed_in": "r²SCAN+rVV10", "starting_structure": "a calculated one from the Alexandria database"}, "ground_state": {"method": "r²SCAN+rVV10", "program": "dft", "energy_above_hull_meV_per_atom": 38, "band_gap_eV": 1.94, "magnetic_order": "none"}, "notes_on_the_results": {"notes": ["With 2% less and more volume (steps of 0.02 in ln V), and the shape and atoms relaxed, the pressure changes by +1.21 and −1.12 GPa, which is a bulk modulus of 58.2 GPa. Each 1% of volume changes a by 0.28%, b by 0.27% and c by 0.45%.", "The r²SCAN+rVV10 gap changes by −51 meV when squeezed and by +49 meV when stretched, so dE/d ln V is 2.50 eV and dE/dP is −42.9 meV per GPa.", "The least direct gap changes by −53 meV when squeezed and by +50 meV when stretched, so its dE/d ln V is 2.58 eV and its dE/dP is −44.3 meV per GPa.", "The remaining notes are on the crystal's structure and ground state.", "The crystal lies 38 meV per atom above another structure of this formula, one built by analogy with a form of BaNd₂S₄, in space group Pnma."]}, "run_times": {"this_property": ["r²SCAN+rVV10 relaxation in a fixed cell, 6 runs (14 atoms, 96 k-points): from 8 s (3 steps) to 30 s (5 steps) on 16 vCPUs, summing to 2.2 min.", "r²SCAN+rVV10 single point with band energies, 3 runs (14 atoms, 24 k-points): from 7 s to 17 s (both of those: bands at 54 k-points) on 16 vCPUs, summing to 35 s.", "Together these used 45 vCPU-minutes."]}}